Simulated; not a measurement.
{"film": "amorphous In–Ga–Zn oxide (In:Ga:Zn = 3:1:1)", "defect": "none", "method": "Plane-wave PAW DFT in VASP 6.6.1, with the potentials In_d, Ga_d_GW, Zn, O and H, at 450 eV, in a periodic amorphous cell of about 72 metal atoms, made self-consistent at the one k-point (¼, ¼, ¼). Each run begins with a rough one in PBEsol, which in a charged cell gives a BRMIX warning, as it starts from neutral atoms. Every run is a single point at a structure that r²SCAN relaxed in our DFT code, in a cell that a learned potential had quenched. r²SCAN and LAK are meta-GGAs, and HSE06 is a screened hybrid. A shift is a core electron's binding energy, as XPS sees it, less its element's mean in the perfect cell. An initial-state shift has no hole, and is that of the depth of r²SCAN's 1s level, for the metals too. A shift with the hole comes from the cost in total energy of taking an electron from one atom's O 1s, In 3d, Ga 2p or Zn 2p shell and out of the cell, while the valence electrons relax, without spin, and the atoms and the other core electrons are held. That cost less the 1s level's depth is set against its mean over eight O, or two atoms of that metal, drawn at random from the perfect cell, and the difference is added to the initial-state shift. So a cell's drawn atoms of one element have the same mean shift in every method, and the methods' agreement on the metals is partly by construction. The crystals were relaxed in r²SCAN in VASP, and then run likewise. In, Ga and Zn count as bonded to O within 2.65, 2.35 and 2.5 Å, and to H within 2.45, 2.2 and 2.25, and H to O within 1.3.", "film's_making": "The film is modelled by 8 cubic, periodic and stoichiometric cells of 168 atoms, with no surface and no hydrogen of their own. A learned potential cooled each from a melt, at 10 K/ps from 1,900 to 700 K, at no pressure. r²SCAN relaxed the cells to zero pressure, though a cube keeps a shear stress of about 1 GPa, and aged them: it put a vacancy (neutral, and +2) or a proton at each O, or a hydride beside each metal atom, relaxed, undid that and relaxed again, and kept any form that was over 0.04 eV lower with no O–O or metal–metal bond. A wider search can still find lower ones. A sputtered or ALD film isn't made so, and its structure may differ.", "known_errors": "An initial-state shift can have the wrong sign beside a defect: in our first 450 or so defects, r²SCAN's hole added 0.4 to 1.0 eV at a hydroxyl, and took 0.3 to 1.0 eV from a metal with trapped electrons, 0.2 ± 0.1 from a hydride's metal and 0.1 ± 0.2 from an O beside a vacancy. Beside a charged defect that was alone, with no free carriers, the shifts would be roughly 0.2 eV higher for each positive charge and lower for each negative one, which can be 100% of them, and that isn't added. The few drawn atoms leave the zero of the shifts with a hole unsure by about 0.04 eV, or 8% of a shift of 0.5 eV. In five defects' cells, a cutoff of 600 eV or four k-points moved r²SCAN's shifts by at most 0.01 eV, or 2% of their mean size. Between gases, such shifts were within about 5% of those of PySCF with all electrons, though each metal had only two or three gases. No larger cell was tried, and no second code has repeated a film.", "lab_check": "Against hydroxyls' measured O 1s shifts in eight crystalline hydroxides and oxyhydroxides, r²SCAN's were 14% (0.16 eV) off on average, mostly too small, which passes our bar of 25%. LAK's and HSE06's were 12% off. In amorphous InGaZnO₄, ZnGa₂O₄ and ZnAl₂O₄, seven separations of O 1s from a metal's line, less the same in that metal's own oxide, were 92% (0.23 eV) off in r²SCAN, which misses that bar, though the sources themselves scatter by 0.1 to 0.3 eV. The shifts of metal–metal bonds in GaSe and InSe had the right sign and were 33% too small, but are too few for a test. No shift at a vacancy or a hydride was checked.", "series": "XPS shifts: perfect cells of amorphous In–Ga–Zn oxide (In:Ga:Zn = 3:1:1)", "cell": {"name": "cell 1", "atoms": "In42 Ga14 Zn14 O98", "side_Å": 13.01, "film's_density_g/cm³": 6.27}, "atoms": [{"line": "In 3d of atom 0", "neighbours": "O at 2.07, 2.10, 2.14, 2.18, 2.19 and 2.29 Å; nearest metal Ga at 3.06 Å", "initial-state_shift_in_r²SCAN_eV": -0.4, "shift_with_the_hole_eV": {"r²SCAN": -0.37, "LAK": -0.38, "HSE06": -0.37}}, {"line": "In 3d of atom 34", "neighbours": "O at 2.12, 2.14, 2.15, 2.21, 2.22 and 2.35 Å; nearest metal Ga at 2.90 Å", "initial-state_shift_in_r²SCAN_eV": 0.17, "shift_with_the_hole_eV": {"r²SCAN": 0.14, "LAK": 0.15, "HSE06": 0.14}}, {"line": "Ga 2p of atom 51", "neighbours": "O at 1.84, 1.86, 1.91, 1.99 and 2.13 Å; nearest metal Ga at 2.95 Å", "initial-state_shift_in_r²SCAN_eV": -0.19, "shift_with_the_hole_eV": {"r²SCAN": -0.19, "LAK": -0.19, "HSE06": -0.19}}, {"line": "Ga 2p of atom 54", "neighbours": "O at 1.83, 1.85, 1.88 and 1.93 Å; nearest metal In at 2.96 Å", "initial-state_shift_in_r²SCAN_eV": -0.1, "shift_with_the_hole_eV": {"r²SCAN": -0.1, "LAK": -0.1, "HSE06": -0.09}}, {"line": "Zn 2p of atom 56", "neighbours": "O at 1.91, 1.92, 1.98 and 2.07 Å; nearest metal Zn at 2.98 Å", "initial-state_shift_in_r²SCAN_eV": -0.14, "shift_with_the_hole_eV": {"r²SCAN": -0.15, "LAK": -0.15, "HSE06": -0.15}}, {"line": "Zn 2p of atom 64", "neighbours": "O at 1.91, 1.97, 1.99 and 2.03 Å; nearest metal Ga at 2.89 Å", "initial-state_shift_in_r²SCAN_eV": -0.17, "shift_with_the_hole_eV": {"r²SCAN": -0.16, "LAK": -0.15, "HSE06": -0.16}}, {"line": "O 1s of atom 80", "neighbours_(and_how_many_O_each_metal_has)": "In at 2.05 Å (5 O), In at 2.25 Å (5 O), In at 2.27 Å (5 O), In at 2.32 Å (6 O)", "initial-state_shift_in_r²SCAN_eV": 0.2, "shift_with_the_hole_eV": {"r²SCAN": 0.0, "LAK": -0.01, "HSE06": 0.03}}, {"line": "O 1s of atom 99", "neighbours_(and_how_many_O_each_metal_has)": "In at 2.06 Å (5 O), In at 2.09 Å (5 O), In at 2.15 Å (5 O)", "initial-state_shift_in_r²SCAN_eV": -0.03, "shift_with_the_hole_eV": {"r²SCAN": -0.06, "LAK": -0.06, "HSE06": -0.03}}, {"line": "O 1s of atom 128", "neighbours_(and_how_many_O_each_metal_has)": "Zn at 1.98 Å (5 O), Zn at 2.05 Å (5 O), In at 2.08 Å (5 O), In at 2.46 Å (6 O)", "initial-state_shift_in_r²SCAN_eV": -0.14, "shift_with_the_hole_eV": {"r²SCAN": -0.31, "LAK": -0.33, "HSE06": -0.35}}, {"line": "O 1s of atom 136", "neighbours_(and_how_many_O_each_metal_has)": "Ga at 1.81 Å (5 O), In at 2.13 Å (6 O), In at 2.18 Å (6 O)", "initial-state_shift_in_r²SCAN_eV": -0.19, "shift_with_the_hole_eV": {"r²SCAN": -0.04, "LAK": -0.02, "HSE06": -0.05}}, {"line": "O 1s of atom 149", "neighbours_(and_how_many_O_each_metal_has)": "Ga at 1.98 Å (5 O), Zn at 1.99 Å (4 O), In at 2.08 Å (5 O), In at 2.20 Å (6 O)", "initial-state_shift_in_r²SCAN_eV": -0.2, "shift_with_the_hole_eV": {"r²SCAN": -0.13, "LAK": -0.15, "HSE06": -0.14}}, {"line": "O 1s of atom 156", "neighbours_(and_how_many_O_each_metal_has)": "Ga at 1.85 Å (4 O), In at 2.09 Å (6 O), In at 2.10 Å (6 O)", "initial-state_shift_in_r²SCAN_eV": -0.49, "shift_with_the_hole_eV": {"r²SCAN": -0.34, "LAK": -0.32, "HSE06": -0.35}}, {"line": "O 1s of atom 161", "neighbours_(and_how_many_O_each_metal_has)": "Ga at 1.84 Å (5 O), In at 2.08 Å (6 O), In at 2.14 Å (6 O)", "initial-state_shift_in_r²SCAN_eV": -0.41, "shift_with_the_hole_eV": {"r²SCAN": -0.27, "LAK": -0.26, "HSE06": -0.28}}, {"line": "O 1s of atom 164", "neighbours_(and_how_many_O_each_metal_has)": "In at 2.07 Å (5 O), In at 2.10 Å (5 O), In at 2.24 Å (6 O), In at 2.33 Å (6 O)", "initial-state_shift_in_r²SCAN_eV": 0.16, "shift_with_the_hole_eV": {"r²SCAN": 0.03, "LAK": 0.03, "HSE06": 0.07}}], "initial-state_shifts_of_all_its_atoms_in_r²SCAN_eV": {"In": {"atoms": 42, "standard_deviation": 0.26, "least": -0.55, "most": 0.6, "mean_by_neighbours,_where_three_or_more_have_them": {"the 21 with 5 O": 0.05, "the 20 with 6 O": -0.07}}, "Ga": {"atoms": 14, "standard_deviation": 0.23, "least": -0.37, "most": 0.47, "mean_by_neighbours,_where_three_or_more_have_them": {"the 6 with 4 O": 0.16, "the 7 with 5 O": -0.11}}, "Zn": {"atoms": 14, "standard_deviation": 0.24, "least": -0.27, "most": 0.43, "mean_by_neighbours,_where_three_or_more_have_them": {"the 10 with 4 O": -0.02, "the 3 with 5 O": -0.06}}, "O": {"atoms": 98, "standard_deviation": 0.34, "least": -0.79, "most": 0.86, "mean_by_neighbours,_where_three_or_more_have_them": {"the 9 with In2Ga": -0.15, "the 4 with In2Ga2": 0.23, "the 10 with In2GaZn": 0.09, "the 7 with In2Zn": -0.26, "the 3 with In2Zn2": 0.16, "the 10 with In3": -0.21, "the 12 with In3Ga": 0.23, "the 11 with In3Zn": -0.05, "the 12 with In4": 0.15, "the 6 with InGa2": -0.11, "the 4 with InGaZn": -0.4, "the 4 with InGaZn2": 0.13, "the 3 with InZn3": 0.01}}}, "mean_binding_energy_of_O_1s_less_a_metal_line's,_less_the_same_in_its_crystalline_oxide_eV": {"In 3d, against In₂O₃": {"r²SCAN": -0.04, "LAK": -0.03, "HSE06": -0.05}, "Ga 2p, against β-Ga₂O₃": {"r²SCAN": -0.36, "LAK": -0.36, "HSE06": -0.34}, "Zn 2p, against ZnO": {"r²SCAN": -0.37, "LAK": -0.33, "HSE06": -0.31}}, "mean_seconds_for_one_hole_on_16_vCPUs,_with_the_last_two_starting_from_r²SCAN's_orbitals": {"the start in PBEsol": 319, "r²SCAN": 546, "LAK": 663, "HSE06": 2983}, "run_times": ["r²SCAN ground state, with core levels and field gradients, in VASP (168 atoms): 529 s on 16 vCPUs (Intel Xeon).", "single points with a core hole in r²SCAN, then LAK, then HSE06, in VASP, 14 runs (168 atoms): 2,447 to 8,449 s each on 16 vCPUs (AMD EPYC, Intel Xeon).", "LAK ground state, with core levels and field gradients, in VASP (168 atoms): 913 s on 16 vCPUs (Intel Xeon).", "HSE06 ground state, with core levels and field gradients, in VASP (168 atoms): 3,594 s on 16 vCPUs (AMD EPYC)."]}